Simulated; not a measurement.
{"step": "Co(CH2CHCH2)* + H* → Co* + CH3CHCH2*", "face": "CoAl(110)", "about": "Part of a network of reactions for the thermal atomic layer deposition of CoAl on itself. The slab was cut from the crystal at rev-vdW-DF2's lattice (a = 2.839 Å), and is 6.2 Å thick, with its lowest 50% of atoms held and Al and Co outermost. It's the face that NiAl and RhAl have lowest in rev-vdW-DF2, and its surface energy is 5% above that of CoAl's own lowest, (210), at the middle of the film's range of chemical potentials. In rev-vdW-DF2's tests of this slab with Cl, CO and an adatom, a finer k-mesh than the energies' moved an energy of adsorption by up to 0.02 eV (0.8%), a wider cell (where the site was the same) by 0.006 eV (0.3%), and more held layers by 0.04 eV (1.9%), where the percentages are of those energies' mean size. The clean slab has no moment in rev-vdW-DF2, but r²SCAN+rVV10 has a magnetic state that is 41 meV an atom lower, which isn't used.", "method": "Plane-wave PAW DFT in our DFT code. rev-vdW-DF2 made the structures and vibrations, from starts that learned potentials proposed, and r²SCAN+rVV10, optB88-vdW and RPBE are single points on those structures. optB88-vdW is close kin to rev-vdW-DF2, so their agreement shows little, and RPBE has no dispersion, so it binds large fragments too weakly. A star marks what is adsorbed. Each fragment is alone in its cell on a clean face, where a film that grows is crowded and rough. Energies are electronic, with no zero-point energy unless they say so. The slab is Al32Co32, with its lowest 32 atoms held, in a cell of 0.91 nm² by 22.5 Å, with a dipole correction. Its k-mesh is 2×2 shifted for structures and 3×3 shifted for energies, which are extrapolated from a Gaussian smearing of 0.2 eV. Each energy had a search for lower electronic states. rev-vdW-DF2's also tested for a magnet, and the other methods have spin only where it found one. Wavenumbers are with the slab held still, so by the reduced mass the stretch of a bond to one of its atoms is too low, by up to about half where that atom is much the lighter. Reactants and products are each at their lowest found, and apart, from runs that aren't among those timed here. Atoms count as bonded within 1.22 times the sum of their covalent radii plus 0.1 Å, and hollows of different stacking aren't told apart.", "search": "The learned potential PET-MAD began 64 scans, and refined the lowest, which it also tried at 24 other places. Another learned potential climbed from 32 copies of the lowest tops. DFT tried 3 of the lowest paths, and a lower one may exist. Moves between sites and conformers are taken to be faster than the step. One calculator jumped between all these structures, which is the likely cause of any warning on its trajectory's energy.", "known_errors": ["Against 15 barriers of small molecules on Ru, Rh, Ir and NiAl, derived from measurements (three are those of functionals that match molecular beams, one of them RPBE), the mean absolute error was 0.41 eV (46% of the mean size) in rev-vdW-DF2, 0.50 (55%) in r²SCAN+rVV10, 0.35 (39%) in optB88-vdW and 0.16 (18%) in RPBE. On average rev-vdW-DF2 put the 7 from the gas 0.56 eV (77%) too low, the 5 splittings on the surface 0.29 eV (31%) too low and the 3 recombinations 0.28 eV (22%) too high. In rev-vdW-DF2, 29 differences between them of over 0.2 eV (0.87 on average) were 58% off, and 86% had the right sign. So rev-vdW-DF2 missed our pass mark (0.2 eV and 25%, with differences under 50% off and 85% right in sign). RPBE met it. Trends between faces are barely tested. No measured case had a halogen, a precursor or a large ligand, or was on Mo or a silicide.", "In all 26 whole reactions that were checked against tabulated enthalpies (of metal halides, carbonyls and RuO₄), all four methods put the way from the gaseous precursor to the film too far uphill, by a mean 1.6 to 1.9 eV a molecule (47% to 57% of the mean size). Their spread doesn't show this error, and how it's shared among the steps is unknown.", "A random 162 steps were searched again on PET-MAD alone, about three times as hard and from another seed. In rev-vdW-DF2 its top was over 0.1 eV lower (about 14% of a typical barrier) in 24, and that much higher in 11. Only 10 of the lower ones were converged saddles that lead to the products, and those were at most 0.5 eV lower.", "As a test of the program alone, VASP made r²SCAN+rVV10 single points on the same structures for 1099 steps of smaller fragments without spin. Its barriers differed from our DFT code's by a mean 0.004 eV (0.6% of their mean size), and by at most 0.03."], "outcome": "The top is a saddle that was converged on DFT's forces, with a negative curvature along its mode. DFT relaxations from its two sides gave the structures before and after it. Those could stop at 0.05 eV/Å, so either may be a shelf and no true minimum.", "top_above_the_reactants_eV": {"optB88-vdW": 1.49, "RPBE": 1.66}, "reaction_energy_eV": {"rev-vdW-DF2": 0.18, "optB88-vdW": 0.25, "RPBE": 0.32, "signs": "agree"}, "rates": {"about": "By transition-state theory, at kT/h over the highest in free energy of the top and the two sides, with no tunnelling, diffusion or count of equivalent paths. Where two fragments meet, a constant is per site, and is to be multiplied by both coverages. The adsorbate's atoms vibrate harmonically on a rigid slab, with imaginary modes and those under 50 cm⁻¹ raised to that, which understates the entropy of what is loosely bound.", "°C": [200, 300, 400], "forward": {"rev-vdW-DF2_zero_point_change_to_the_top_eV": -0.07, "rev-vdW-DF2_prefactor_over_the_top_at_300_°C_per_s": "1.4e+12", "log10_rate_constant_per_s": {"rev-vdW-DF2": [-2.0, 0.5, 2.2], "r²SCAN+rVV10": [-3.6, -0.8, 1.1], "optB88-vdW": [-3.1, -0.4, 1.5], "RPBE": [-4.8, -1.8, 0.3], "range": [2.8, 2.3, 1.9], "range_without_RPBE": [1.6, 1.3, 1.1]}}, "backward": {"rev-vdW-DF2_zero_point_change_to_the_top_eV": -0.17, "rev-vdW-DF2_prefactor_over_the_top_at_300_°C_per_s": "8.8e+12", "log10_rate_constant_per_s": {"rev-vdW-DF2": [1.7, 3.8, 5.2], "r²SCAN+rVV10": [1.9, 3.9, 5.3], "optB88-vdW": [3.5, 5.0], "RPBE": [0.4, 2.7, 4.3], "range_without_RPBE": [0.5, 0.4, 0.3]}}}, "in_rev-vdW-DF2": {"apart": {"Co(CH2CHCH2)*": "Co to 2 Al and 2 Co", "H*": "H to 2 Co", "Co*": "Co to 2 Al and 2 Co", "CH3CHCH2*": "C to 1 Al and 2 Co; H to 1 Co; C to 1 Co"}, "along_the_path": {"before": {"eV_against_the_top_on_the_structures_mesh": -0.75, "parting_Co1–C2_Å": 1.96, "forming_C2–H10_Å": 2.96, "bonded": "Co to 2 Al and 2 Co; C to 1 Co; C to 1 Al and 2 Co; H to 1 Co (×2)"}, "top": {"eV_against_the_top_on_the_structures_mesh": 0.0, "parting_Co1–C2_Å": 2.07, "forming_C2–H10_Å": 1.55, "bonded": "Co to 2 Al and 2 Co; C to 1 Co (×2); H to 1 Co"}, "after": {"eV_against_the_top_on_the_structures_mesh": -0.87, "parting_Co1–C2_Å": 3.27, "forming_C2–H10_Å": 1.1, "bonded": "Co to 2 Al and 2 Co; C to 1 Co; C to 1 Al and 2 Co"}}, "at_the_top": {"bonds_to_the_slab_Å": {"Co1–Co(s)": [2.27, 2.3], "Co1–Al(s)": [2.38, 2.83], "C5–Co(s)": [2.15], "C7–Co(s)": [2.06], "H10–Co(s)": [1.82]}, "own_bonds_Å": {"Co1–C2": 2.07, "C2–C5": 1.51, "C5–C7": 1.44, "Co1–H10": 1.62}, "bader_charge_e": -0.7, "bader_charges_e": {"Co1": -0.15, "C2": -0.19, "C5": -0.17, "C7": -0.22}, "work_function_eV": {"clean": 5.0, "with_it": 4.12}, "d_band_centre_of_the_bonded_atoms_when_clean_eV": -0.72, "moment_of_the_cell_μB": 3.42, "largest_move_of_a_slab_atom_Å": 0.25, "wavenumbers_cm-1": "925i 59 112 116 142 203 241 273 385 410 452 595 704 746 849 879 938 979 1058 1116 1174 1327 1336 1411 1429 2733 2926 2974 3006 3023", "structure_Å": "Co1 0.00 0.00 1.55; C2 -0.54 1.74 2.54; H3 0.18 2.07 3.31; H4 -1.16 0.91 2.97; C5 -1.38 2.88 2.03; H6 -1.00 3.85 2.36; C7 -2.82 2.78 1.93; H8 -3.41 3.59 2.37; H9 -3.25 1.79 2.15; H10 0.57 1.51 1.48; Al(s) -1.37 0.87 -0.19; Al(s) 1.96 -1.41 0.07; Co(s) 1.17 0.95 -0.15; Co(s) -0.50 -1.45 -0.16; Co(s) -2.12 3.16 0.03"}}, "doubts": ["Some of these results are doubtful; see the notes after them."], "notes_on_the_results": {"doubts": ["Co(CH2CHCH2)* has a moment, but r²SCAN+rVV10 would make the whole slab a magnet. So that method ran without spin, and its energy includes rev-vdW-DF2's change with spin, of -0.08 eV.", "Co(CH2CHCH2)* had the program's warning on its electronic state: lower energy magnetic state.", "Co* has a moment, but r²SCAN+rVV10 would make the whole slab a magnet. So that method ran without spin, and its energy includes rev-vdW-DF2's change with spin, of -0.68 eV.", "Co* has a moment in RPBE that differs from rev-vdW-DF2's by over 2 μB, so that energy may include the slab's own magnetism.", "Co* had the program's warning on its electronic state: unconfirmed state.", "The top has a moment, but r²SCAN+rVV10 would make the whole slab a magnet. So that method ran without spin, and its energy includes rev-vdW-DF2's change with spin, of -0.24 eV.", "The top has a moment in RPBE that differs from rev-vdW-DF2's by over 2 μB, so that energy may include the slab's own magnetism.", "The top had the program's warning on its electronic state: unconfirmed state."]}, "run_times": ["a search for a fragment's poses with the learned potential PET-MAD (73 atoms): 535 s on 16 vCPUs (AMD EPYC).", "a search for a step's saddles with the learned potential PET-MAD (74 atoms): 3,292 s on 16 vCPUs (AMD EPYC).", "rev-vdW-DF2 search for a saddle and its ends in our DFT code, with the learned potential PET-MAD choosing the steps, 2 runs (74 atoms): 1,200 to 1,550 s each on 16 vCPUs (AMD EPYC).", "rev-vdW-DF2 relaxation of a slab in our DFT code (64 atoms): 17 s on 16 vCPUs (AMD EPYC).", "rev-vdW-DF2 single point on a slab in our DFT code, with a search for lower electronic states, 4 runs (64 to 74 atoms): 11 to 786 s each on 16 vCPUs (AMD EPYC).", "r²SCAN+rVV10 single point on a slab in our DFT code, with a search for lower electronic states, 2 runs (64 to 74 atoms): 62 to 149 s each on 16 vCPUs (AMD EPYC).", "optB88-vdW single point on a slab in our DFT code, with a search for lower electronic states, 2 runs (64 to 74 atoms): 23 to 705 s each on 16 vCPUs (AMD EPYC).", "RPBE single point on a slab in our DFT code, with a search for lower electronic states, 2 runs (64 to 74 atoms): 15 to 485 s each on 16 vCPUs (AMD EPYC, Intel Xeon).", "searches for saddles and their ends with a learned potential, and not DFT (74 atoms): 21 s on one shared H100.", "rev-vdW-DF2 force constants of an adsorbate by finite differences in our DFT code, 2 runs (74 atoms): 618 to 820 s each on 16 vCPUs (AMD EPYC)."]}